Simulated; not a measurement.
{"material": "amorphous Al₉₂Ti₈ oxide", "family": "amorphous high-κ oxides", "design": {"base": "Al", "second": "Ti", "second_percent": 8, "third": null, "third_percent": 0, "fourth": null, "fourth_percent": 0, "nitrogen": 0}, "nominal_atomic_percent": {"Al": 36.22, "O": 60.63, "Ti": 3.15}, "method": "One cell of this glass, which learned potentials quenched from the melt and DFT then relaxed. One cell's values scatter about the glass's. Springs kept the hot anions from pairing. So fast a quench leaves more disorder than a real glass has, and the composition may really crystallise or unmix. VASP then calculated the cells in r²SCAN+rVV10 at one k-point, without spin. A cell counts as relaxed if no force is over 0.15 eV/Å. A learned potential proposes how the ions follow a strain or a field, and directions in which it slides are pinned. That can leave one cell's modulus a fifth too high. The moduli are Voigt's averages, an upper bound. Neighbours are counted within 1.32 times the cation's usual distance to its three nearest anions, and their means are over the cations. The mean bond length averages each kind of bond's median. The formation energy is from the elements' crystals and molecules, whose runs had their own cutoff and k-meshes, with no correction. The electrons' responses are plain r²SCAN's. The spectrum is of independent electrons on a finer mesh, with the empty bands raised by HSE06's shift. Tauc's line is fitted where α is 30,000 to 100,000 per cm, and no gap is given where it ends well below the cells' lowest transitions. The index is at 633 nm, from ε∞ in a finite field, with that spectrum's dispersion.", "check_against_measurements": {"summary": "Against measurements on dense films and bulk glasses of oxides and oxynitrides, this method's mean error, and its root-mean-square error in a change, were: density 1% low and 5% (45 cases); Young's modulus 18% low and 21% (29 cases); index 1% high and 3% (34 cases); dielectric constant κ 3% low and 37% (76 cases); Tauc gap 13% low and 23% (31 cases, and 1 with no value). Over amorphous materials of all sorts, they were 1% high and 2% for 50 bond lengths, and 1% high and 13% for 53 coordination numbers. No formation energy or thermal conductivity was compared.", "properties": {"density": {"bar": "met", "least_change_taken_as_resolved": "12%"}, "Young's modulus": {"bar": "missed, with an error in a change of 21% (23% among films), against a bar of 11% and 64% for predicting no change", "least_change_taken_as_resolved": "26%"}, "refractive index": {"bar": "missed, with an error in a change of 4.1% among films, against a bar of 3.5% and 19% for predicting no change", "least_change_taken_as_resolved": "7%"}, "dielectric constant κ": {"bar": "missed, with an error in a change of 37% (45% among films), against a bar of 15% and 90% for predicting no change", "least_change_taken_as_resolved": "57%"}, "Tauc gap": {"bar": "missed, with an error in a change of 23%, against a bar of 9% and 39% for predicting no change", "least_change_taken_as_resolved": "26%"}, "mean bond length": {"bar": "missed, with an error in a change of 2.7% among films, against a bar of 2% and 22% for predicting no change", "least_change_taken_as_resolved": "4%"}, "mean coordination number": {"bar": "missed, with an error in a change of 13% (15% among films), against a bar of 10% and 69% for predicting no change", "least_change_taken_as_resolved": "17%"}}}, "atoms_in_the_cell": {"Al": 36, "O": 60, "Ti": 3}, "density_g_per_cm3": 3.333, "youngs_modulus_gpa": 164.413, "mean_coordination": 4.718, "mean_bond_length_angstrom": 1.832, "formation_energy_ev_per_atom": -3.22, "bulk_modulus_gpa": 129.921, "shear_modulus_gpa": 63.771, "failures": [], "structure_from_the_learned_potential": {"cubic_cell_side_angstrom": 10.128, "positions_angstrom": {"Al": [[1.069, 7.393, 2.952], [4.644, 4.15, 5.32], [6.294, 1.695, 3.896], [6.931, 2.908, 6.879], [6.238, 5.685, 7.821], [3.13, 8.701, 6.457], [2.036, 3.927, 0.712], [5.945, 5.389, 0.525], [8.935, 4.374, 9.024], [9.594, 4.578, 6.41], [0.258, 9.587, 5.269], [0.745, 4.558, 3.512], [1.134, 0.851, 0.723], [5.7, 10.026, 5.782], [9.614, 1.895, 3.382], [3.937, 3.902, 8.323], [5.935, 8.917, 2.619], [2.715, 9.573, 3.146], [3.625, 0.857, 8.588], [8.409, 10.108, 7.893], [6.106, 1.277, 9.365], [7.741, 4.56, 4.233], [4.953, 3.995, 2.417], [4.946, 8.237, 9.142], [0.469, 7.462, 7.377], [1.749, 8.496, 10.118], [5.297, 7.041, 4.956], [2.857, 1.334, 5.992], [2.943, 6.346, 8.599], [8.179, 7.559, 3.275], [3.954, 7.341, 1.566], [0.823, 2.226, 8.364], [7.668, 2.677, 1.403], [2.293, 5.741, 5.553], [8.708, 10.046, 0.853], [7.275, 7.869, 0.252]], "O": [[3.193, 0.669, 4.334], [3.321, 2.987, 5.093], [10.09, 3.717, 7.886], [1.099, 2.798, 3.36], [4.047, 5.781, 4.928], [3.016, 5.146, 7.179], [9.777, 1.007, 4.829], [1.328, 2.463, 10.097], [8.065, 9.217, 9.477], [7.791, 8.852, 1.927], [3.912, 7.753, 7.737], [2.717, 4.715, 9.489], [6.162, 10.1, 3.92], [6.19, 1.762, 5.642], [6.377, 7.488, 3.607], [8.236, 6.224, 4.569], [7.228, 1.541, 8.025], [2.462, 2.115, 7.625], [2.134, 7.833, 1.646], [0.84, 4.58, 5.381], [3.237, 3.598, 1.966], [5.106, 5.136, 9.096], [2.338, 0.79, 2.043], [5.62, 8.251, 0.909], [1.753, 6.037, 3.777], [4.621, 2.324, 9.067], [1.806, 7.353, 6.198], [1.395, 7.341, 8.82], [9.328, 6.304, 6.928], [1.8, 9.947, 6.252], [0.29, 9.387, 0.58], [4.144, 8.641, 2.78], [5.081, 9.992, 9.163], [9.798, 0.966, 8.393], [3.579, 7.389, 9.982], [9.536, 5.884, 9.681], [4.566, 8.568, 5.389], [4.904, 2.263, 2.994], [1.258, 8.879, 3.869], [8.746, 3.684, 0.478], [8.168, 3.721, 5.748], [9.1, 4.361, 3.103], [2.398, 10.116, 9.583], [6.41, 6.579, 6.289], [5.954, 4.296, 4.033], [7.431, 6.24, 1.05], [6.443, 7.191, 8.9], [4.163, 0.378, 6.852], [8.898, 8.539, 4.604], [7.776, 2.303, 3.166], [7.132, 9.274, 6.649], [7.173, 1.179, 0.647], [9.617, 1.268, 1.697], [6.249, 3.774, 1.223], [9.605, 7.008, 2.353], [0.926, 4.89, 1.644], [5.375, 3.963, 6.903], [4.724, 5.744, 1.798], [9.57, 8.834, 6.94], [7.48, 4.421, 8.103]], "Ti": [[9.306, 5.455, 1.251], [8.118, 7.628, 6.023], [2.932, 2.199, 3.248]]}}, "structure_relaxed_by_dft": {"cubic_cell_side_angstrom": 10.111, "positions_angstrom": {"Al": [[1.072, 7.381, 2.954], [4.634, 4.141, 5.308], [6.285, 1.696, 3.885], [6.916, 2.902, 6.869], [6.218, 5.667, 7.804], [3.125, 8.687, 6.446], [2.028, 3.92, 0.709], [5.938, 5.389, 0.511], [8.918, 4.364, 9.009], [9.568, 4.572, 6.396], [0.255, 9.567, 5.27], [0.739, 4.548, 3.505], [1.137, 0.84, 0.714], [5.683, 10.017, 5.771], [9.6, 1.882, 3.373], [3.917, 3.89, 8.303], [5.931, 8.905, 2.615], [2.713, 9.544, 3.143], [3.622, 0.855, 8.571], [8.394, 10.093, 7.88], [6.093, 1.28, 9.355], [7.718, 4.547, 4.219], [4.943, 3.988, 2.398], [4.939, 8.22, 9.133], [0.468, 7.45, 7.367], [1.759, 8.475, 10.103], [5.28, 7.033, 4.941], [2.847, 1.337, 5.982], [2.942, 6.33, 8.583], [8.168, 7.545, 3.275], [3.951, 7.332, 1.567], [0.824, 2.228, 8.35], [7.661, 2.676, 1.396], [2.288, 5.728, 5.542], [8.7, 10.026, 0.846], [7.271, 7.857, 0.258]], "O": [[3.179, 0.667, 4.328], [3.313, 2.978, 5.079], [10.075, 3.716, 7.871], [1.092, 2.792, 3.34], [4.04, 5.771, 4.916], [3.008, 5.136, 7.159], [9.764, 1.01, 4.829], [1.323, 2.459, 10.083], [8.053, 9.197, 9.457], [7.782, 8.833, 1.925], [3.907, 7.737, 7.725], [2.703, 4.708, 9.469], [6.154, 10.087, 3.911], [6.17, 1.763, 5.63], [6.371, 7.479, 3.608], [8.219, 6.21, 4.567], [7.213, 1.539, 8.012], [2.462, 2.124, 7.614], [2.138, 7.837, 1.659], [0.831, 4.57, 5.368], [3.226, 3.6, 1.963], [5.08, 5.132, 9.074], [2.337, 0.778, 2.041], [5.61, 8.237, 0.908], [1.754, 6.022, 3.769], [4.61, 2.325, 9.055], [1.799, 7.342, 6.184], [1.391, 7.324, 8.806], [9.305, 6.295, 6.922], [1.795, 9.93, 6.254], [0.292, 9.359, 0.577], [4.146, 8.616, 2.792], [5.077, 9.974, 9.143], [9.784, 0.967, 8.38], [3.562, 7.383, 9.97], [9.509, 5.877, 9.662], [4.559, 8.557, 5.382], [4.893, 2.25, 2.97], [1.256, 8.861, 3.876], [8.75, 3.674, 0.478], [8.146, 3.712, 5.733], [9.077, 4.371, 3.087], [2.397, 10.101, 9.565], [6.393, 6.563, 6.277], [5.939, 4.278, 4.018], [7.421, 6.233, 1.07], [6.434, 7.161, 8.898], [4.156, 0.385, 6.837], [8.887, 8.525, 4.605], [7.77, 2.3, 3.158], [7.123, 9.264, 6.635], [7.166, 1.174, 0.649], [9.61, 1.26, 1.691], [6.246, 3.772, 1.206], [9.595, 7.002, 2.357], [0.928, 4.894, 1.64], [5.362, 3.955, 6.89], [4.717, 5.734, 1.785], [9.549, 8.82, 6.933], [7.465, 4.41, 8.088]], "Ti": [[9.296, 5.455, 1.253], [8.093, 7.612, 6.017], [2.93, 2.188, 3.236]]}}, "run_times": ["melt and quench on the learned potential PET-MAD-S 1.6 (with VASP's single points, to correct its pressure), 6 runs (99 to 102 atoms): 6,086 to 7,013 s each on 4 vCPUs (AMD EPYC, Intel Xeon).", "r²SCAN+rVV10 relaxation in VASP, 6 runs (99 to 102 atoms): 290 to 685 s each on 16 vCPUs (AMD EPYC).", "r²SCAN response to a field in VASP, 4 runs (99 atoms): 800 to 1,155 s each on 16 vCPUs (AMD EPYC).", "r²SCAN+rVV10 force constants in VASP, 4 runs (99 atoms): 338 to 1,841 s each on 16 vCPUs (AMD EPYC, Intel Xeon).", "r²SCAN+rVV10 elastic constants in VASP, 6 runs (99 to 102 atoms): 629 to 994 s each on 16 vCPUs (AMD EPYC, Intel Xeon).", "HSE06 levels in VASP, 4 runs (99 atoms): 88 to 131 s each on 16 vCPUs (AMD EPYC, Intel Xeon).", "r²SCAN optical spectrum in VASP, 4 runs (99 atoms): 317 to 488 s each on 16 vCPUs (AMD EPYC, Intel Xeon)."]}